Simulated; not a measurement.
{"formula": "Rh2SnSi", "space_group": "P2_1/c", "property": "relaxed structure and formation energy", "method": {"name": "r²SCAN", "program": "dft", "known_error": "On alloys and other crystals with few anions or none in our tests, it missed measured formation enthalpies by 0.05 eV per atom and volumes by 1.5% on average. Its competing phases and elements may have used any of our builds. Put on one zero, their energies agreed within 0.13 meV per atom in nine of ten, but about one magnetic run in fifty ended in another state."}, "notes": ["A learned potential took the relaxation's first steps, and DFT finished it. No distortion of lower symmetry was looked for, except any that an order of spins or orbitals brings, so the crystal may be unstable against one.", "The values with spin–orbit coupling rest on a further run, with no atom moved. All the others leave it out.", "The hull is built from a list of measured and predicted phases of these elements, in the same method. Most of those were relaxed by a learned potential and then loosely by DFT, which in a few left the potential's cell as it was.", "In our tests the cohesive energies of 22 transition metals missed by 0.4 eV per atom on average, and a compound carries its elements' errors in proportion.", "The states at the Fermi level are averaged over about 0.1 eV.", "A label such as Rh1 counts that element's sites, in the structure's order.", "The formation energy is relative to fcc Rh, grey Sn and diamond Si.", "r²SCAN puts grey tin, the reference for Sn, about 0.1 eV per atom too far below white tin, the metal (against the real difference in Mehl et al., arXiv:2010.07168). So a metal's formation energy can be about 0.1 eV too high for each Sn atom, as our fit to measured intermetallics also finds, with a wide scatter. That changes its energy above the hull only where elemental Sn is a competing phase."], "structure": {"cell": {"a": 7.162, "b": 6.35, "c": 5.648, "beta": 90.12}, "sites": [["Rh", "4e", 0.0912, 0.2072, 0.0069], ["Rh", "4e", 0.3199, 0.7152, 0.4876], ["Sn", "4e", 0.3829, 0.102, 0.291], ["Si", "4e", 0.1131, 0.5533, 0.1925]], "relaxed_in": "r²SCAN", "before_relaxation": {"source": "a guess, made by putting other elements into another crystal's structure, and relaxing or resizing it with learned potentials", "space_group": "P2_1/c", "cell": {"a": 7.187, "b": 6.379, "c": 5.599, "beta": 90.07}, "sites": [["Rh", "4e", 0.0883, 0.206, 0.0076], ["Rh", "4e", 0.3255, 0.7119, 0.4897], ["Sn", "4e", 0.3797, 0.1022, 0.295], ["Si", "4e", 0.117, 0.5543, 0.1884]]}}, "values": {"formation_energy_eV_per_atom": -0.701, "energy_above_hull_meV_per_atom": 0, "cohesive_energy_eV_per_atom": 5.4, "band_gap_eV": 0.0, "states_at_fermi_level_per_eV_per_atom": 0.4, "unenhanced_sommerfeld_coefficient_mJ_per_K2_per_mol_of_atoms": 0.93, "density_g_per_cm3": 9.12, "volume_Å3_per_atom": 16.06, "magnetic_order": "none", "formation_energy_with_spin_orbit_eV_per_atom": -0.696, "band_gap_with_spin_orbit_eV": 0.0, "states_at_fermi_level_with_spin_orbit_per_eV_per_atom": 0.4, "dimensions_of_bonding": 3, "is_polar": false, "nearest_neighbours_Å": {"Rh–Si": 2.39, "Rh–Sn": 2.68}, "neighbours": {"Rh1": "4 Si at 2.39 to 2.45 Å, 2 Sn at 2.71 and 2.72 Å and 4 Rh (2 at 2.88 and 2 at 2.94 Å)", "Rh2": "2 Si at 2.39 and 2.45 Å, 4 Sn (1 at 2.68, 2 at 2.73 and 1 at 2.75 Å) and 3 Rh (2 at 2.86 and 1 at 2.94 Å)", "Sn": "6 Rh at 2.68 to 2.75 Å, 1 Si at 3.14 Å and 3 Sn (1 at 3.17 and 2 at 3.39 Å)", "Si": "6 Rh at 2.39 to 2.45 Å, 1 Si at 2.79 Å and 1 Sn at 3.14 Å"}, "lowest_mixture_of_other_formulas": [{"formula": "Rh3Si2", "space_group": "P-3m1", "share_of_atoms": 0.625, "formation_energy_eV_per_atom": -0.858, "structure_is_from": "the Materials Project"}, {"formula": "RhSn2", "space_group": "Fm-3m", "share_of_atoms": 0.375, "formation_energy_eV_per_atom": -0.407, "structure_is_by_analogy": true}], "energy_above_that_mixture_meV_per_atom": -12}, "notes_on_the_results": {"notes": ["Another structure of this formula, one from OQMD in space group Pmmn, lies 1 meV per atom below the crystal, which counts as a tie, and its volume is about 3% larger.", "The relaxed crystal is itself among the listed phases, one built by analogy with a form of Rh₂SnGe.", "No lower state came from starting with parallel spins."]}, "run_times": {"relaxation_and_ground_state": ["The learned potential PET-MAD, first guess at the structure, which DFT may not use (16 atoms): 12 s on 4 vCPUs (Intel Xeon).", "r²SCAN single point, 2 runs (16 atoms): 22 s (120 k-points, light settings) and 39 s (36 k-points, spin-polarised) on 4 vCPUs (Intel Xeon).", "r²SCAN single point, 3 runs (16 atoms): from 17 s to 22 s (both of those: 120 k-points, spin-polarised, light settings) on 16 vCPUs (Intel Xeon), summing to 60 s.", "r²SCAN relaxation (16 atoms, 144 k-points, 7 steps): 17 s on 16 vCPUs (Intel Xeon).", "r²SCAN single point with band energies (16 atoms, 180 k-points, bands at 272 k-points): 34 s on 16 vCPUs (Intel Xeon).", "r²SCAN single point with density of states (16 atoms, 80 k-points, 640-point k-mesh for the density of states): 17 s on 16 vCPUs (Intel Xeon).", "r²SCAN+SOC single point with density of states (16 atoms, 80 k-points, 640-point k-mesh for the density of states): 70 s on 16 vCPUs (Intel Xeon).", "Together these used 58 vCPU-minutes."]}}